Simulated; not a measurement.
{"formula": "V4GeC2Sb", "space_group": "P-6m2", "property": "orbital make-up of the electronic states", "method": {"name": "r²SCAN, with Löwdin's projections of the states", "program": "our DFT code", "known_error": "In our tests on 61 crystals, our DFT code and VASP agreed within 0.05 eV on a centre and 1 point on a share nine times in ten, but another choice of orbitals often changes a share by 10 to 60% of itself, and typically moves a centre by 0.1 eV, or by 0.3 for an early metal's d and 0.7 for a metal's p."}, "notes": ["Our DFT code projects the states on free atoms' orbitals, made orthogonal by Löwdin's method, and our own script averages over energy, so counts and shares are approximate.", "A shell's centre is the mean energy of the middle 80% of its filled states, over all its element's atoms, and its marks are the means around their 10% and 90% points. Its count includes its share of the bonds, so a formally empty shell has one too.", "Energies are from the Fermi level, and states are counted down to −17 eV. A shell may have gaps between its marks, so its centre is a mean and needn't be a level. Weight in a distant band can pull a mark far out, and the centre too.", "Densities of states are of both spins, and are converged to about 5%, except beside narrow peaks and in dips. Those at the Fermi level are averaged over about 0.1 eV, so beside a steep edge they take in its tail.", "The rest of the states lies in shells that aren't named, such as most elements' outer s, or in no orbital, as between the atoms. Most metals' empty p shells aren't projected on, so their neighbours' counts and shares take in part of that weight.", "These states are calculated without spin–orbit coupling, which would split Sb 5p.", "The remaining notes are on the crystal's structure and ground state.", "r²SCAN can give a metal moments that are too large, or that the real one lacks, and can choose the wrong order."], "caution": "The crystal's structure or ground state is in some doubt; see the notes after the results.", "structure": {"cell": {"a": 3.091, "c": 12.264}, "sites": [["V", "2g", 0, 0, 0.321], ["V", "2h", "1/3", "2/3", 0.1556], ["Ge", "1a", 0, 0, 0], ["C", "2i", "2/3", "1/3", 0.2401], ["Sb", "1d", "1/3", "2/3", 0.5]], "relaxed_in": "r²SCAN", "starting_structure": "a calculated one from the Open Quantum Materials Database"}, "values": {"filled_shells": {"V 3d": {"electrons_per_atom": 3.9, "centre_eV": -2.64, "lower_mark_eV": -6.6, "upper_mark_eV": -0.4}, "Ge 4s": {"electrons_per_atom": 1.5, "centre_eV": -8.99, "lower_mark_eV": -11.2, "upper_mark_eV": -5.0}, "Ge 4p": {"electrons_per_atom": 2.9, "centre_eV": -3.49, "lower_mark_eV": null, "upper_mark_eV": -1.3}, "C 2p": {"electrons_per_atom": 3.3, "centre_eV": -4.52, "lower_mark_eV": -6.0, "upper_mark_eV": -3.2}, "Sb 5s": {"electrons_per_atom": 1.6, "centre_eV": -10.27, "lower_mark_eV": -13.4, "upper_mark_eV": -4.6}, "Sb 5p": {"electrons_per_atom": 3.4, "centre_eV": null, "lower_mark_eV": null, "upper_mark_eV": -1.4}}, "states_at_the_fermi_level_per_eV_per_atom": 0.46, "mean_states_per_eV_per_atom_in_ranges_from_the_fermi_level": {"−1.5 to 0 eV": 0.54, "−0.3 to 0 eV": 0.53, "0 to 0.3 eV": 0.58, "0 to 1.5 eV": 0.93}, "shares_at_the_fermi_level_percent": {"V 3d": 82, "Sb 5p": 5, "Ge 4p": 5, "C 2p": 3, "Sb 5s": 1, "the rest": 3}, "states_at_the_fermi_level_per_eV_per_atom_of_its_element": {"V 3d": 0.75, "Ge 4s": 0.017, "Ge 4p": 0.19, "C 2p": 0.058, "Sb 5s": 0.031, "Sb 5p": 0.2}}, "ground_state": {"method": "r²SCAN", "program": "our DFT code", "energy_above_hull_meV_per_atom": 86, "magnetic_order": "ferromagnetic", "kind_of_order_is_decided_in_this_method": false}, "notes_on_the_results": {"notes": ["Part of Sb 5p lies far down, among the s bands, which pull its lower mark down to −9.2 eV, and can pull its centre too, which comes out at −4.50 eV, so neither is given as a value.", "Part of Ge 4p lies far down, among the s bands, which pull its lower mark down to −7.8 eV, so that isn't given as a value.", "Within 1.5 eV of the Fermi level the density of states, per eV and atom and averaged over about 0.1 eV, is highest (1.28) at +1.10 eV. Within 1.5 eV of the Fermi level it is lowest (0.34) at the lower end of that range.", "The remaining notes are on the crystal's structure and ground state.", "The magnetic order is undecided, since the lowest states are too close to rank with confidence."]}, "run_times": {"this_property": ["Our DFT code, r²SCAN single point with density of states (8 atoms, 507 k-points, 3,456-point k-mesh for the density of states, spin-polarised): 43 s on 16 vCPUs (AMD EPYC)."]}}